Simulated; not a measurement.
{"formula": "ZrSe2", "space_group": "P-3m1", "property": "point defect", "of": {"defect": "interstitial Se"}, "method": {"name": "DD-RSH-CAM supercell at one k-point, with the atoms held where r²SCAN+rVV10 left them after a search in PBEsol, and corrected for its size", "program": "VASP 6.6.1, with our DFT code for the band gap and the permittivities, and pydefect 0.10.1 for the correction", "known_error": "This sort of defect wasn't checked systematically, but donors' levels deeper than 0.1 eV were 0.4 eV from measured ones on average, and anion vacancies' 0.2 eV."}, "notes": ["Charges from 0 to −2 were calculated, in a supercell of 54 atoms whose images lie 11.4 Å apart. There, at one mean-value k-point, away from Γ, VASP relaxed eleven defect structures with PBEsol, and then, with r²SCAN+rVV10, the best at each charge that the defect held. A relaxation stops, often at its first step in the second functional, once it is predicted to gain under 4 meV more in the first or 8 meV in the second, and that gain is counted. One that runs out of steps may have up to 50 meV left. The size correction (after Kumagai and Oba) uses a static permittivity of 7 to 58 by axis.", "VASP then ran DD-RSH-CAM on one of the defect's structures and on the perfect cell, with the atoms held. Those are the states that were stable in r²SCAN or might become so, and the hybrid hasn't tested any other charge. The valence-band top is the perfect cell's highest level, moved by r²SCAN's step from its k-point to the true top, and the gap of 1.0 eV is DD-RSH-CAM's by our DFT code. DD-RSH-CAM's share of exact exchange falls from 100% at short range to 9% at long range, which is the inverse of the crystal's electronic permittivity, and is half way between at 0.4 Å. Where a band edge is made of d levels whose shell isn't full, DD-RSH-CAM's gap can be far too wide: by 1 to 3 eV in the monoxides from MnO to NiO (Liu et al., 2020, J. Phys.: Condens. Matter 32, 015502). In our tests it is 0.7 eV too wide in TiO₂, whose shell is empty, and in LiCoO₂, whose cobalt has no moment, it is 6.5 eV where HSE06 gives 4.2.", "Only the nearest neighbours are listed, so longer bonds may be left out."], "caution": "The crystal's structure or ground state is in some doubt; see the notes after the results.", "structure": {"cell": {"a": 3.788, "c": 6.183}, "sites": [["Zr", "1a", 0, 0, 0], ["Se", "2d", "1/3", "2/3", 0.2537]], "relaxed_in": "r²SCAN+rVV10", "starting_structure": "a calculated one from the Materials Project"}, "values": {"host_band_gap_eV": 0.99, "stable_charges": [0], "further_charges_may_be_stable": true, "transition_levels": []}, "ground_state": {"method": "r²SCAN+rVV10", "program": "our DFT code", "energy_above_hull_meV_per_atom": 0, "magnetic_order": "none"}, "notes_on_the_results": {"notes": ["The defect is neutral at every Fermi level, with no level found in the gap. No positive state was found to be stable in the gap. No negative state was found to be stable in the gap.", "Counting from the valence-band top, the study from r²SCAN+rVV10's energies, in HSE06's gap of 1.0 eV, has no level in the gap.", "At a charge of 0, it has 2 Se at 2.40 to 2.77 Å and 2 Zr at 2.62 to 2.74 Å, and one Se atom has moved 1.2 Å away from it.", "No run was made at a positive charge, since the search stops where PBEsol shows no level of the defect's own for more holes, so such a state isn't ruled out.", "The remaining notes are on the crystal's structure and ground state.", "At its size, the gap in r²SCAN+rVV10 is typically 20 to 40% too narrow, by our tests, and can be under half the real one."]}, "run_times": {"this_property": ["Our DFT code, r²SCAN DFPT permittivity and Born charges with their ground state (3 atoms, 320 k-points, 1,352-point k-mesh for the density and further k-points of its own for the field's response): 72 s on 4 vCPUs (Intel Xeon).", "Our DFT code, RPA@r²SCAN dielectric matrix at one q-point with its ground state (3 atoms, 9 k-points, 690 empty bands, 150 eV screening cutoff): 5 s on 4 vCPUs (Intel Xeon).", "Our DFT code, DD-RSH-CAM single point (3 atoms, 240 k-points): 16 s on 16 vCPUs (AMD EPYC).", "Our DFT code, DD-RSH-CAM's screened stand-in single point with band energies (3 atoms, 240 k-points, bands at 3 k-points): 32 s on 16 vCPUs (AMD EPYC).", "Our DFT code, r²SCAN single point, 2 runs (3 atoms): 5 s (144 k-points) and 7 s (576 k-points) on 4 vCPUs (Intel Xeon).", "Our DFT code, r²SCAN single point with band energies, 4 runs (3 atoms): from 4 s (320 k-points, bands at 12 k-points) to 9 s (320 k-points, bands at 33 k-points) on 4 vCPUs, summing to 25 s.", "Our DFT code, HSE06 single point with band energies (3 atoms, 240 k-points, bands at 3 k-points): 26 s on 16 vCPUs (AMD EPYC).", "Our DFT code, r²SCAN DFPT Γ-point phonons, permittivity and Born charges with their ground state (3 atoms, 320 k-points, 1,352-point k-mesh for the density and further k-points of its own for the field's response): 45 s on 4 vCPUs (AMD EPYC).", "pydefect, finite-size charge corrections, 6 runs: 2 to 3 s each on 4 vCPUs, summing to 17 s.", "Its runs, timed or not, include those on the perfect crystal, and the semilocal search for the defect's structures."]}}